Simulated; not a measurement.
{"formula": "Be2SnSiAs4", "space_group": "I-4", "property": "large polarons", "method": {"name": "r²SCAN, by Fröhlich's model and Feynman's solution of it, from the band masses, the Born charges and the vibrations at Γ", "program": "dft", "known_error": "In our tests on six simple semiconductors and halides, the electrons' coupling lay within 20% of the value that follows from measurements in five (listed by Devreese, arXiv:cond-mat/0004497) and was half of it in CuCl (whose measured phonon we took from memory), and holes, edges of d or f bands and compounds of Pb, Bi or Po weren't tested."}, "notes": ["Spin–orbit coupling is left out. Where an edge is made of the levels of Sn or As, other than s levels, it can change that carrier's mass severalfold, and the other values change with the mass.", "Masses are in electron masses, at the polar phonons' energy from each band edge, and α is the Fröhlich coupling. The model leaves out short-range forces, which can trap a carrier whatever its α.", "Here k is in the reciprocal vectors of the cell that is given.", "The remaining notes are on the crystal's structure and ground state.", "With spin–orbit coupling a gap in r²SCAN is usually too narrow, so it needn't be nearer the real one than the gap without."], "caution": "Some of these results are doubtful; see the notes after them.", "values": {"electron_frohlich_coupling": 0.13, "electron_polaron_binding_meV": 4.9, "electron_polaron_mass_m_e": 0.31, "hole_frohlich_coupling": 0.127, "hole_polaron_binding_meV": 4.8, "hole_polaron_mass_m_e": 0.28, "mean_longitudinal_polar_phonon_meV": 38}, "structure": {"cell": {"a": 5.475, "c": 10.974}, "sites": [["Be", "2a", 0, 0, 0], ["Be", "2c", 0, 0.5, 0.25], ["Sn", "2b", 0, 0, 0.5], ["Si", "2d", 0, 0.5, 0.75], ["As", "8g", 0.2164, 0.23, 0.1322]], "relaxed_in": "r²SCAN", "starting_structure": "a calculated one from the Open Quantum Materials Database"}, "ground_state": {"method": "r²SCAN", "program": "dft", "energy_above_hull_meV_per_atom": 14, "magnetic_order": "none"}, "notes_on_the_results": {"notes": ["ε∞ is 10.59 and ε₀ is 12.1, and 1/ε∞ − 1/ε₀, as a mean over directions, is 0.0115. The longitudinal polar modes that screen most lie between 16 and 63 meV. One mean stands for them only roughly.", "Electrons, at the zone-boundary point k = (0, 0, 1): the conductivity mass is 0.30, and α uses ⟨√m⟩² = 0.32. Summed over the polar modes, α is 0.13, and with a mean phonon of 37 meV the length √(ħ/2mω) is 17.9 Å. The polaron is bound by 4.9 meV, and its mass is 0.31.", "Holes, at Γ: the conductivity mass is 0.27, and α uses ⟨√m⟩² = 0.31, over 2 bands. Summed over the polar modes, α is 0.13, and with a mean phonon of 38 meV the length √(ħ/2mω) is 18.1 Å. The polaron is bound by 4.8 meV, and its mass is 0.28. By direction and band, the masses run from about 0.093 to 1.5 or more, so one mass stands for them only roughly.", "With so narrow a calculated gap, ε∞ and a light band's mass can be far off, and the polarons' values with them.", "The remaining notes are on the crystal's structure and ground state.", "At its size, the gap in r²SCAN is typically 20 to 40% too narrow, by our tests, and can be under half the real one."]}, "run_times": {"this_property": ["r²SCAN DFPT Γ-point phonons, permittivity and Born charges with their ground state (8 atoms, 128 k-points, 432-point k-mesh for the density and further k-points of its own for the field's response): 82 s on 16 vCPUs (AMD EPYC).", "r²SCAN single point with band energies, 2 runs (8 atoms, 75 k-points, bands at 49 k-points): 15 to 16 s each on 4 vCPUs (AMD EPYC).", "Together these used 24 vCPU-minutes."]}}